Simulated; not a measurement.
{"formula": "KNp(SO4)2", "space_group": "P-1", "property": "refractive index and optical absorption", "method": {"name": "r²SCAN by independent particles, moved to HSE06's gap, without excitons, local fields, phonons or spin–orbit coupling", "program": "dft", "known_error": "We have no test on magnets, and in our tests on 54 other crystals with direct gaps over 1.2 eV, it missed the refractive index measured below the gap by 3% on average."}, "notes": ["Spin–orbit coupling, which is left out, splits a partly filled f shell, and may change the gap and this spectrum markedly.", "The onsets share the error of HSE06's gap. We have no test on such magnets, and in our tests on four magnetic dioxides of actinides HSE06 missed the measured gap by 0.3 eV on average.", "Coordinates of k are in the reciprocal axes of the conventional cell.", "The remaining notes are on the crystal's structure and ground state.", "A partly filled 5f shell has several states in r²SCAN, and a calculation can end in one that is up to 0.1 eV per atom above the lowest, with another gap and another ranking of the magnetic orders.", "The ground state's moments on neptunium are the spins alone, without the orbital moments that spin–orbit coupling brings. The real moments on neptunium, and their order, may be quite different, or they may vanish.", "r²SCAN puts the filled 5f levels of neptunium too high and the empty ones too low, so the real gap may be much wider than r²SCAN's, as it was by 1.5 to 2 eV in our tests of three dioxides.", "With spin–orbit coupling a gap in r²SCAN is usually too narrow, so it needn't be nearer the real one than the gap without.", "r²SCAN can choose the wrong magnetic order, or give one to a crystal that really has none."], "caution": "The crystal's structure or ground state is in some doubt; see the notes after the results.", "values": {"refractive_index_at_long_wavelengths": 1.68, "electronic_permittivity": 2.81, "refractive_index_at_589_nm": 1.69, "refractive_index_at_589_nm_by_polarisation": {"at 21° from b": 1.67, "at 25° from a": 1.7, "at 30° from c": 1.7}, "birefringence_at_long_wavelengths": 0.034, "birefringence_at_589_nm": 0.035, "abbe_number": 67, "onset_of_direct_absorption_at_1_per_μm_eV": 4.15, "onset_above_band_gap_eV": 0.06, "onset_of_direct_absorption_at_10_per_μm_eV": 6.29, "direct_absorption_at_589_nm_per_μm": 0, "efficiency_of_an_ideal_solar_cell_0.5_μm_thick_by_direct_absorption_percent": 0.0}, "structure": {"cell": {"a": 5.437, "b": 7.007, "c": 8.382, "alpha": 86.26, "beta": 88.03, "gamma": 88.44}, "sites": [["K", "2i", 0.248, 0.348, 0.1808], ["Np", "2i", 0.3183, 0.1801, 0.6969], ["S", "2i", 0.224, 0.6927, 0.547], ["S", "2i", 0.2409, 0.8276, 0.0707], ["O", "2i", 0.0152, 0.716, 0.1041], ["O", "2i", 0.0275, 0.2267, 0.4794], ["O", "2i", 0.2153, 0.549, 0.6825], ["O", "2i", 0.2312, 0.9255, 0.9108], ["O", "2i", 0.2694, 0.9612, 0.199], ["O", "2i", 0.3275, 0.6107, 0.4008], ["O", "2i", 0.3911, 0.8515, 0.5793], ["O", "2i", 0.4616, 0.6963, 0.0778]], "relaxed_in": "r²SCAN", "starting_structure": "a measured one from the Crystallography Open Database"}, "ground_state": {"method": "r²SCAN", "program": "dft", "energy_above_hull_meV_per_atom": 0, "magnetic_order": "ferromagnetic", "kind_of_order_is_decided_in_this_method": false}, "notes_on_the_results": {"notes": ["Every transition is moved up by 2.00 eV, which makes the least direct gap 4.12 eV, as in HSE06. The band gap in HSE06 is 4.09 eV, and without phonons nothing is absorbed between the two.", "The transition across r²SCAN's least direct gap, at a point near k = (−0.33, 0.33, 0.25), is forbidden or nearly so: its Kane energy 2|p|²/m is under 0.01 eV. No transition at that point up to 3.0 eV higher has a mean Kane energy of 1 eV.", "The polarisations' onsets lie close together: their spread, from where one reaches 1 per μm to where all do, is 0.07 eV.", "Up to 11 eV, the mean ε₂, smoothed, has a peak of 0.77 at 7.0 eV.", "In a magnet one shift for all transitions is crude, and those within an ion's own shell, which colour many such crystals, are missing. With Np, spin–orbit coupling could lower the edge by anything from almost nothing to about 1.2 eV, depending on which states form it. If p, d or f levels of Np form a band edge, spin–orbit coupling mixes them, which can brighten a weak or forbidden transition, though not one that parity forbids. r²SCAN misplaces the f levels of Np, so the transitions from or to them are unreliable.", "The remaining notes are on the crystal's structure and ground state.", "The magnetic order is undecided, since the lowest states are too close to rank with confidence."]}, "run_times": {"this_property": ["HSE06 single point with band energies, 2 runs (24 atoms, 24 k-points, bands at 7 k-points, spin-polarised): 11 to 13 min each on 16 vCPUs (AMD EPYC).", "PBEsol+U single point, 2 runs (24 atoms, 8 k-points, spin-polarised): 12 to 29 s each on 4 vCPUs (AMD EPYC).", "PBEsol+U search for the lowest filling of the orbitals (24 atoms, 8 k-points, spin-polarised, light settings): 62 s on 4 vCPUs (AMD EPYC).", "r²SCAN single point with independent-particle optics, 2 runs (24 atoms, 144 k-points, spin-polarised): 3.1 min (1 k-point for the optics, 58 empty bands) and 16 min (94 empty bands) on 16 vCPUs (AMD EPYC).", "Together these used 11 vCPU-hours."]}}